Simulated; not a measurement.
{"case": "Sb in place of Si at the interface of TiSi(010) on Si(110)", "method": "The results below are calculated by density functional theory, and not measured. Each follows the name of its functional. The learned potential PET-MAD relaxed 270 starting structures. From its lowest, undistorted sites and displacements of the best, r²SCAN in our DFT code (PAW, 500 eV, Gaussian smearing of 0.1 eV) relaxed 25 to 0.02 eV/Å on a shifted 3×3 k-mesh, and gave the listed sites' values on 6×5. The slab has a dipole correction. Its two ends are held, at the distance that PET-MAD's relaxation or else the clean cell gave, unless r²SCAN's stress across it was over 0.3 GPa and so reset that. HSE06, also in our DFT code, ran on the whole cell at r²SCAN's structures. Its value is its difference from r²SCAN on 4×3, added to r²SCAN's. Taking that on 3×3 instead moves the energies and shifts that are given by up to 0.01 eV. For 4 of HSE06's sites our DFT code warned that a state with a gap or unpaired electrons might lie lower, which wasn't pursued. Band edges are the bulk crystal's in the same functional, placed in the cell by the potential at its atoms. For the lower density, only each region's lowest site, and any undistorted rival of a distorted one, were relaxed again by r²SCAN in a wider cell, with spin where they had it and values on 3×3. The meshes leave a change of under about 0.03 eV between the densities unresolved. A site has spin only where a moment is given. Nothing has spin–orbit coupling.", "check_against_measurements": "This method failed its check against measurements: r²SCAN missed 14 segregation and partition energies at silicides and germanides by 0.46 eV (root mean square), against 0.28 eV for guessing zero, though nearly all of those rest on one study each and about half weren't at equilibrium. Its shifts at the lowest site missed 22 measured changes in the effective barrier, mostly at unknown densities of dopant, by 0.26 eV, against 0.29 eV for guessing no change, and had the right sign for only 11 of the 15 that were 0.1 eV or more. No measurement tested the segregation energy from the semiconductor's interior, which site is lowest, the barriers themselves, or any value in HSE06 or at the lower density.", "numerical_checks": "In 24 cases at contacts, r²SCAN single points in VASP came within 0.08 eV of our DFT code's for one segregation energy each and any shift, and a finer k-mesh moved those by up to 0.04 eV. A longer search found no lower site for that energy but for a form of Se in Si that only a dense sheet can take. A slab thinner by a fifth moved four dopants' energies at one contact by up to 0.07 eV from the semiconductor's interior and 0.13 eV from the metal's.", "limits": "This is one ordered interface at 0 K, with one dopant atom in each cell. It has no steps, dislocations, vacancies, clusters or second phases, which can dominate a real sample, and nothing tests whether so much of the dopant would dissolve.", "interface": "Calculated figures here are r²SCAN's, unless another method is named. TiSi (FeB type, space group Pnma, with a = 6.51, b = 3.63 and c = 4.99 Å before straining) is laid with its (010) face on Si(110), and its [1 0 −1] direction along the semiconductor's [0 0 1]. The semiconductor has r²SCAN's own lattice, and the contact is strained to fit it, by −0.2% along that direction and −2.8% across it, with a shear strain of 3.8%. That leaves it under a mean compression of 5.2 GPa, which a relaxed film lacks. That stress raises a dopant's energy inside the contact by about 0.16 eV for each 5 Å³ that it adds, and does the opposite for one that shrinks the crystal. This orientation was picked because it fits a small cell, and needn't be the one in which a real film grows. The Si ends in a plane of 6 Si. The next plane has 2 Si, and the one over it 4 Ti and 4 Si. At the interface, 2 Si lie off the contact's own sites, and are counted with it. The bonds from the semiconductor to the contact, up to 1.2 times the sum of the covalent radii, are 7 Si–Ti of 2.59 to 3.10 Å and 6 Si–Si of 2.33 to 2.62 Å. The slab has 29 Å of the semiconductor under 16 Å of the contact. The contact's far face is held on the strained crystal's sites, and is bare. The clean slab is calculated without spin, though r²SCAN would give that face moments of up to 0.3 μB an atom. Hydrogen closes every bond of the semiconductor's far face. The learned potential PET-MAD searched over where each crystal ends and how the two lie, with single atoms of Ti and Si added or removed, and r²SCAN relaxed 10 of its lowest structures. The lowest of those was taken. Short anneals with that potential then found no lower arrangement of the same atoms. The search may have missed a lower structure, and kept only abrupt ones, so any mixing or further reaction of the two crystals is left out. The structure wasn't compared with a measured one.", "definitions": "The segregation energy is that of the cell with Sb on the lowest site found at the interface, less that with it on the lowest found in one side's interior, both in place of Si. It is negative where the dopant prefers the interface, which reaches from about 4.8 Å under the boundary to 4.4 Å over it. The boundary is the height at which Si, below, meets TiSi. The energies in sites count from that lowest site at the interface. Every cell is neutral and has one dopant, so in an interior too the dopants form a sheet. Its carriers can pass to the other side, 1 to 2 nm away, so that reference isn't a bulk crystal's at a set Fermi level. The shift is the doped cell's barrier for electrons less the clean cell's, from the electrostatic potential at the deep atoms of each side, so that it includes any band bending in the first 1 to 2 nm. The barrier for holes changes by as much the other way. A barrier lies between the Fermi level and a band edge of bulk Si, and is negative where the Fermi level is in that band. Sb was also tried in place of Ti or as an interstitial, with DFT only where the potential put that near the lowest. Sites that replace different atoms are compared at the chemical potentials that the crystals Si and TiSi set.", "warnings": ["Some of these results are doubtful; see the notes after them."], "dopant_density_in_1e14_per_cm2": 1.59, "segregation_energy_eV": {"from the interior of Si": {"r2SCAN": -1.4, "HSE06": -1.6}, "from the interior of TiSi": {"r2SCAN": -2.34, "HSE06": -2.49}}, "electron_barrier_shift_eV": {"r2SCAN": -0.01, "HSE06": -0.01}, "lowest_site_at_the_interface": {"relaxed_in": "r2SCAN", "place": "the first atomic layer of Si", "sort": "in place of Si", "height_over_the_boundary_A": -0.5, "neighbours": "2 Si at 2.56 to 2.65 Å and 2 Ti at 2.89 to 2.90 Å", "replaces_atom": 85, "largest_move_of_another_atom_A": 1.0}, "partition_energy_eV": {"inside TiSi less inside Si": {"r2SCAN": 0.94, "HSE06": 0.89}}, "barriers_eV": {"r2SCAN": {"clean": {"for electrons": 0.29, "for holes": 0.49}, "doped": {"for electrons": 0.28, "for holes": 0.5}}, "HSE06": {"clean": {"for electrons": 0.42, "for holes": 0.73}, "doped": {"for electrons": 0.41, "for holes": 0.74}}}, "at_a_lower_density_in_r2SCAN": {"dopant_density_in_1e14_per_cm2": 0.8, "segregation_energy_eV": {"from the interior of Si": -1.31, "from the interior of TiSi": -2.28}, "electron_barrier_shift_eV": 0.0, "neighbours_at_the_interface": "2 Si at 2.55 to 2.66 Å and 2 Ti at 2.88 to 2.93 Å"}, "sites": [{"relaxed_in": "r2SCAN", "place": "the interior of Si", "sort": "in place of Si", "height_over_the_boundary_A": -16.1, "neighbours": "4 Si at 2.56 to 2.57 Å", "replaces_atom": 45, "counts_as_the_interface": false, "energy_eV": {"r2SCAN": 1.4, "HSE06": 1.6}, "raises_the_upper_ends_levels_against_the_lowers_by_eV": {"r2SCAN": 0.36}}, {"relaxed_in": "r2SCAN", "place": "the fifth atomic layer of Si", "sort": "in place of Si", "height_over_the_boundary_A": -8.4, "neighbours": "4 Si at 2.56 to 2.58 Å", "replaces_atom": 78, "counts_as_the_interface": false, "energy_eV": {"r2SCAN": 1.31}, "raises_the_upper_ends_levels_against_the_lowers_by_eV": {"r2SCAN": 0.28}}, {"relaxed_in": "r2SCAN", "place": "the third atomic layer of Si", "sort": "in place of Si", "height_over_the_boundary_A": -4.5, "neighbours": "4 Si at 2.56 to 2.62 Å", "replaces_atom": 81, "counts_as_the_interface": true, "energy_eV": {"r2SCAN": 1.09, "HSE06": 1.22}, "electron_barrier_shift_eV": {"r2SCAN": -0.29, "HSE06": -0.41}}, {"relaxed_in": "r2SCAN", "place": "the second atomic layer of Si", "sort": "in place of Si", "height_over_the_boundary_A": -2.5, "neighbours": "4 Si at 2.58 to 2.64 Å", "replaces_atom": 84, "largest_move_of_another_atom_A": 0.9, "counts_as_the_interface": true, "energy_eV": {"r2SCAN": 0.74}, "electron_barrier_shift_eV": {"r2SCAN": -0.21}}, {"relaxed_in": "r2SCAN", "place": "the first atomic layer of Si", "sort": "in place of Si", "height_over_the_boundary_A": -0.8, "neighbours": "3 Si at 2.53 to 2.63 Å and 1 Ti at 2.85 Å", "replaces_atom": 94, "counts_as_the_interface": true, "energy_eV": {"r2SCAN": 0.57}, "electron_barrier_shift_eV": {"r2SCAN": -0.15}}, {"relaxed_in": "r2SCAN", "place": "the first atomic layer of Si", "sort": "in place of Si", "height_over_the_boundary_A": -0.6, "neighbours": "2 Si at 2.55 Å and 2 Ti at 2.78 to 2.85 Å", "replaces_atom": 86, "moved_off_that_site_A": 1.0, "counts_as_the_interface": true, "energy_eV": {"r2SCAN": 0.64}, "electron_barrier_shift_eV": {"r2SCAN": 0.0}}, {"relaxed_in": "r2SCAN", "place": "the first atomic layer of Si", "sort": "in place of Si", "height_over_the_boundary_A": -0.5, "neighbours": "2 Si at 2.56 to 2.65 Å and 2 Ti at 2.89 to 2.90 Å", "replaces_atom": 85, "largest_move_of_another_atom_A": 1.0, "counts_as_the_interface": true, "energy_eV": {"r2SCAN": 0.0, "HSE06": 0.0}, "electron_barrier_shift_eV": {"r2SCAN": -0.01, "HSE06": -0.01}}, {"relaxed_in": "r2SCAN", "place": "the interior of TiSi", "sort": "in place of Si", "height_over_the_boundary_A": 7.1, "neighbours": "7 Ti at 2.55 to 2.81 Å and 2 Si at 2.58 to 2.59 Å", "replaces_atom": 134, "counts_as_the_interface": false, "energy_eV": {"r2SCAN": 2.34, "HSE06": 2.49}}], "change_in_an_electrons_potential_energy": {"about": "In r²SCAN, with the dopant on that lowest site: the median over the other atoms in slices of 4 Å, against the deep atoms of Si.", "height_over_the_boundary_A": [-30, -27, -23, -18, -13, -9, -6, -2, 2, 6, 10, 14, 16], "eV": [0.0, 0.0, 0.0, 0.0, 0.0, 0.0, 0.0, 0.01, 0.02, 0.02, 0.01, 0.01, 0.01]}, "structures": {"about": "Cartesian positions in Å, both relaxed in r²SCAN. The doped one has the lowest site at the interface, and began from PET-MAD's relaxed structure. Atoms count from 1.", "cell": [[3.8496, 5.4442, 0.0], [-7.6993, 5.4442, 0.0], [0.0, 0.0, 60.0668]], "boundary_z": 37.27, "held_atoms": [1, 2, 3, 4, 13, 14, 15, 16, 25, 26, 27, 28, 37, 38, 39, 40, 41, 42, 149, 150, 151, 152, 153, 154, 155, 156, 169, 170, 171, 172, 173, 174, 175, 176], "clean": ["Si -3.870 5.435 7.718", "Si -1.946 6.774 7.718", "Si -1.946 8.147 9.627", "Si -3.870 4.062 9.627", "Si -3.870 5.424 11.549", "Si -1.945 6.785 11.549", "Si -1.944 8.146 13.472", "Si -3.869 4.063 13.472", "Si -3.868 5.424 15.397", "Si -1.943 6.785 15.397", "Si -1.943 8.146 17.322", "Si -3.867 4.063 17.322", "Si 3.829 5.435 7.717", "Si -5.795 6.774 7.717", "Si 1.904 2.703 9.626", "Si -3.870 9.506 9.626", "Si 3.830 5.424 11.548", "Si -5.794 6.785 11.548", "Si 1.905 2.702 13.471", "Si -3.869 9.507 13.471", "Si 3.831 5.424 15.395", "Si -5.793 6.785 15.395", "Si 1.907 2.702 17.319", "Si -3.867 9.507 17.320", "Si -0.021 5.435 7.717", "Si 1.904 6.774 7.717", "Si -1.946 2.703 9.626", "Si -0.021 4.062 9.626", "Si -0.020 5.424 11.549", "Si 1.905 6.785 11.548", "Si -1.944 2.702 13.472", "Si -0.019 4.063 13.472", "Si -0.019 5.424 15.397", "Si 1.906 6.785 15.396", "Si -1.943 2.702 17.321", "Si -0.018 4.063 17.322", "H -3.870 4.567 6.501", "H -1.946 7.642 6.501", "H -3.870 10.011 6.500", "H -5.794 7.641 6.500", "H -0.020 4.567 6.501", "H -1.945 2.198 6.501", "Si -3.867 5.424 19.248", "Si -1.942 6.785 19.248", "Si -1.942 8.145 21.174", "Si -3.866 4.063 21.173", "Si -3.866 5.423 23.099", "Si -1.941 6.785 23.100", "Si -1.941 8.144 25.027", "Si -3.866 4.062 25.026", "Si -3.866 5.420 26.955", "Si -1.942 6.783 26.956", "Si -1.943 8.137 28.888", "Si -3.867 4.055 28.883", "Si 3.833 5.424 19.244", "Si -5.791 6.786 19.243", "Si 1.909 2.703 21.166", "Si -3.866 9.508 21.168", "Si 3.835 5.425 23.091", "Si -5.789 6.786 23.088", "Si 1.911 2.705 25.009", "Si -3.863 9.509 25.014", "Si 3.839 5.428 26.936", "Si -5.786 6.789 26.928", "Si 1.916 2.714 28.841", "Si -3.856 9.514 28.859", "Si -0.017 5.424 19.247", "Si 1.908 6.785 19.245", "Si -1.942 2.702 21.169", "Si -0.017 4.063 21.172", "Si -0.016 5.424 23.098", "Si 1.909 6.785 23.093", "Si -1.941 2.702 25.017", "Si -0.016 4.064 25.024", "Si -0.016 5.424 26.952", "Si 1.911 6.784 26.940", "Si -1.939 2.699 28.863", "Si -0.016 4.065 28.880", "Si -3.873 5.412 30.814", "Si -1.949 6.777 30.822", "Si -1.957 8.107 32.773", "Si -3.889 4.034 32.742", "Si -3.887 5.393 34.677", "Si -1.949 6.738 34.726", "Si -2.080 7.944 36.746", "Si -4.039 3.983 36.582", "Si -3.848 10.880 30.779", "Si -5.777 6.797 30.752", "Si 1.938 2.745 32.643", "Si -3.837 9.536 32.710", "Si 0.026 0.054 34.607", "Si -5.761 6.829 34.536", "Si 2.049 2.935 36.284", "Si -3.714 9.740 36.615", "Si -0.017 5.426 30.813", "Si 1.913 6.780 30.781", "Si -1.945 2.708 32.690", "Si -0.016 4.061 32.741", "Si -0.009 5.392 34.701", "Si 1.890 6.778 34.590", "Si -2.051 2.660 36.531", "Si -0.061 4.017 36.655", "Ti 1.283 3.524 38.951", "Ti -7.450 5.613 38.976", "Si -0.340 5.495 38.693", "Si -1.035 2.499 38.875", "Ti -1.170 4.171 40.784", "Ti 1.240 3.502 42.593", "Ti -7.474 5.580 42.590", "Ti 1.639 6.272 40.656", "Si 0.246 1.966 40.794", "Si -0.033 5.640 42.552", "Si -1.223 2.342 42.585", "Si -4.755 9.577 40.792", "Ti -1.151 4.175 44.399", "Ti 1.645 6.260 44.406", "Si 0.252 1.948 44.417", "Si -4.762 9.583 44.425", "Ti -2.688 6.306 38.860", "Ti -3.601 2.720 38.799", "Si -3.770 8.521 38.936", "Si -5.036 4.799 38.818", "Ti -5.006 6.885 40.763", "Ti -2.602 6.204 42.540", "Ti -3.651 2.860 42.541", "Ti -2.185 8.980 40.799", "Si -3.597 4.656 40.682", "Si -3.902 8.329 42.608", "Si -5.032 5.088 42.573", "Si -0.919 6.832 40.683", "Ti -5.015 6.884 44.422", "Ti -2.191 8.996 44.403", "Si -3.590 4.670 44.398", "Si -0.912 6.859 44.396", "Si -5.215 6.891 38.025", "Si 1.828 6.035 37.887", "Ti 1.243 3.489 46.245", "Ti -7.487 5.585 46.249", "Si -0.045 5.621 46.237", "Si -1.210 2.359 46.239", "Ti -1.163 4.175 48.072", "Ti 1.244 3.483 49.911", "Ti -7.496 5.581 49.913", "Ti 1.651 6.263 48.072", "Si 0.250 1.952 48.071", "Si -0.045 5.618 49.897", "Si -1.207 2.355 49.897", "Si -4.760 9.579 48.072", "Ti -1.162 4.168 51.736", "Ti 1.244 3.487 53.567", "Ti -7.494 5.583 53.567", "Ti 1.649 6.264 51.736", "Si 0.251 1.951 51.736", "Si -0.045 5.616 53.567", "Si -1.208 2.355 53.567", "Si -4.762 9.579 51.736", "Ti -2.606 6.205 46.234", "Ti -3.646 2.857 46.238", "Si -3.887 8.338 46.244", "Si -5.050 5.076 46.240", "Ti -5.014 6.892 48.073", "Ti -2.607 6.204 49.912", "Ti -3.648 2.858 49.912", "Ti -2.193 8.986 48.073", "Si -3.598 4.673 48.069", "Si -3.894 8.339 49.897", "Si -5.054 5.077 49.898", "Si -0.912 6.856 48.069", "Ti -5.011 6.890 51.736", "Ti -2.606 6.209 53.567", "Ti -3.645 2.861 53.567", "Ti -2.201 8.986 51.736", "Si -3.599 4.673 51.736", "Si -3.894 8.338 53.567", "Si -5.058 5.077 53.567", "Si -0.912 6.857 51.736"], "doped": ["Si -3.870 5.435 7.654", "Si -1.946 6.774 7.654", "Si -1.946 8.147 9.562", "Si -3.870 4.062 9.562", "Si -3.857 5.428 11.482", "Si -1.932 6.788 11.484", "Si -1.922 8.154 13.405", "Si -3.846 4.071 13.407", "Si -3.836 5.435 15.329", "Si -1.911 6.797 15.330", "Si -1.900 8.161 17.253", "Si -3.825 4.078 17.255", "Si 3.829 5.435 7.653", "Si -5.795 6.774 7.653", "Si 1.904 2.703 9.561", "Si -3.870 9.506 9.562", "Si 3.842 5.428 11.482", "Si -5.782 6.788 11.483", "Si 1.928 2.710 13.404", "Si -3.846 9.515 13.406", "Si 3.863 5.436 15.328", "Si -5.760 6.797 15.329", "Si 1.950 2.717 17.251", "Si -3.825 9.523 17.253", "Si -0.021 5.435 7.653", "Si 1.904 6.774 7.653", "Si -1.946 2.703 9.562", "Si -0.021 4.062 9.562", "Si -0.007 5.428 11.482", "Si 1.917 6.788 11.484", "Si -1.922 2.710 13.405", "Si 0.003 4.071 13.407", "Si 0.014 5.435 15.329", "Si 1.939 6.797 15.330", "Si -1.900 2.717 17.252", "Si 0.025 4.078 17.254", "H -3.870 4.567 6.437", "H -1.946 7.642 6.437", "H -3.870 10.011 6.436", "H -5.794 7.641 6.436", "H -0.020 4.567 6.437", "H -1.945 2.198 6.437", "Si -3.814 5.443 19.178", "Si -1.889 6.804 19.178", "Si -1.879 8.169 21.100", "Si -3.803 4.086 21.104", "Si -3.793 5.450 23.029", "Si -1.867 6.812 23.025", "Si -1.857 8.176 24.947", "Si -3.782 4.093 24.956", "Si -3.771 5.456 26.884", "Si -1.846 6.818 26.872", "Si -1.837 8.182 28.792", "Si -3.760 4.097 28.814", "Si 3.885 5.443 19.175", "Si -5.739 6.804 19.176", "Si 1.971 2.725 21.097", "Si -3.803 9.531 21.100", "Si 3.907 5.452 23.022", "Si -5.717 6.813 23.021", "Si 1.994 2.734 24.941", "Si -3.780 9.539 24.947", "Si 3.931 5.462 26.869", "Si -5.693 6.822 26.863", "Si 2.018 2.748 28.778", "Si -3.755 9.551 28.795", "Si 0.035 5.443 19.177", "Si 1.960 6.804 19.177", "Si -1.879 2.725 21.100", "Si 0.046 4.086 21.103", "Si 0.057 5.450 23.027", "Si 1.982 6.812 23.024", "Si -1.858 2.732 24.947", "Si 0.068 4.093 24.953", "Si 0.078 5.457 26.879", "Si 2.003 6.818 26.870", "Si -1.836 2.736 28.792", "Si 0.087 4.101 28.808", "Si -3.752 5.460 30.746", "Si -1.831 6.824 30.715", "Si -1.821 8.193 32.629", "Si -3.752 4.097 32.684", "Si -3.749 5.441 34.635", "Si -1.791 6.736 34.466", "Sb -1.863 7.978 36.708", "Si -3.211 4.723 36.844", "Si -3.740 10.919 30.718", "Si -5.663 6.831 30.690", "Si 2.061 2.769 32.586", "Si -3.730 9.584 32.657", "Si 0.137 0.100 34.565", "Si -5.637 6.868 34.496", "Si 2.113 2.946 36.280", "Si -3.737 9.853 36.620", "Si 0.096 5.464 30.739", "Si 2.023 6.821 30.712", "Si -1.827 2.749 32.622", "Si 0.115 4.084 32.659", "Si 0.138 5.407 34.613", "Si 2.004 6.844 34.538", "Si -1.972 2.709 36.490", "Si 0.025 4.056 36.597", "Ti 1.262 3.535 38.979", "Ti -7.485 5.597 38.982", "Si -0.350 5.503 38.707", "Si -1.045 2.487 38.841", "Ti -1.194 4.167 40.773", "Ti 1.212 3.495 42.597", "Ti -7.493 5.575 42.590", "Ti 1.617 6.265 40.637", "Si 0.216 1.964 40.791", "Si -0.053 5.640 42.546", "Si -1.245 2.338 42.580", "Si -4.785 9.573 40.806", "Ti -1.165 4.171 44.399", "Ti 1.629 6.258 44.406", "Si 0.233 1.943 44.418", "Si -4.780 9.580 44.427", "Ti -2.735 6.244 38.852", "Ti -3.615 2.747 38.702", "Si -3.829 8.492 38.957", "Si -5.079 4.779 38.843", "Ti -5.042 6.872 40.775", "Ti -2.618 6.201 42.538", "Ti -3.671 2.853 42.549", "Ti -2.221 8.963 40.817", "Si -3.627 4.640 40.695", "Si -3.923 8.317 42.616", "Si -5.053 5.078 42.585", "Si -0.925 6.841 40.662", "Ti -5.033 6.879 44.427", "Ti -2.210 8.988 44.411", "Si -3.602 4.668 44.400", "Si -0.930 6.851 44.395", "Si -5.282 6.875 38.032", "Si 1.799 6.021 37.855", "Ti 1.229 3.486 46.246", "Ti -7.499 5.581 46.249", "Si -0.056 5.618 46.237", "Si -1.222 2.356 46.240", "Ti -1.171 4.173 48.072", "Ti 1.239 3.482 49.911", "Ti -7.499 5.581 49.913", "Ti 1.643 6.261 48.073", "Si 0.241 1.950 48.072", "Si -0.049 5.617 49.897", "Si -1.210 2.355 49.898", "Si -4.769 9.578 48.073", "Ti -1.162 4.168 51.736", "Ti 1.244 3.487 53.567", "Ti -7.494 5.583 53.567", "Ti 1.649 6.264 51.736", "Si 0.251 1.951 51.736", "Si -0.045 5.616 53.567", "Si -1.208 2.355 53.567", "Si -4.762 9.579 51.736", "Ti -2.617 6.204 46.237", "Ti -3.657 2.854 46.234", "Si -3.902 8.335 46.247", "Si -5.063 5.072 46.243", "Ti -5.024 6.889 48.075", "Ti -2.611 6.203 49.911", "Ti -3.652 2.857 49.909", "Ti -2.202 8.983 48.075", "Si -3.606 4.670 48.069", "Si -3.898 8.338 49.898", "Si -5.059 5.075 49.899", "Si -0.920 6.853 48.068", "Ti -5.011 6.890 51.736", "Ti -2.606 6.209 53.567", "Ti -3.645 2.861 53.567", "Ti -2.201 8.986 51.736", "Si -3.598 4.673 51.736", "Si -3.894 8.338 53.567", "Si -5.058 5.077 53.567", "Si -0.912 6.857 51.736"]}, "notes_on_the_results": {"warnings": ["On some of the other sites r²SCAN's Fermi level reaches a band edge, which limits their shifts.", "In r²SCAN the fit leaves TiSi under a mean pressure of 5.2 GPa, which can move a misfitting dopant's energy there by tenths of an eV from a relaxed film's."]}, "run_times": ["r²SCAN relaxation in our DFT code, 32 runs (176 atoms): 215 to 536 s each on 16 vCPUs (AMD EPYC).", "search of the dopant's sites with the learned potential PET-MAD (176 atoms): 547 s on 16 vCPUs (Intel Xeon).", "r²SCAN single point in our DFT code, 23 runs (176 atoms): 169 to 909 s each on 16 vCPUs (AMD EPYC).", "HSE06 single point in our DFT code, 10 runs (176 atoms): 299 to 458 s each on 32 vCPUs (AMD EPYC).", "r²SCAN relaxation in our DFT code, 5 runs (352 atoms): 322 to 556 s each on 32 vCPUs (AMD EPYC).", "r²SCAN single point in our DFT code, 5 runs (352 atoms): 238 to 778 s each on 32 vCPUs (AMD EPYC).", "r²SCAN band edges of a bulk crystal in our DFT code, 2 runs (2 atoms): 5 s each on 16 vCPUs (AMD EPYC).", "HSE06 band edges of a bulk crystal in our DFT code (2 atoms): 7 s on 16 vCPUs (AMD EPYC)."]}